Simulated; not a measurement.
{"series": "CH3CH(CH2)OH* → CH3C(CH2)OH* + H*, on the clean faces of conductors", "what_changes": "the face", "about": "These values are gathered from the members' own records, and the series may have further members that aren't given here. A pair of members is compared in the methods that have both. The methods disagree on it if two put it in opposite orders, each by more than any stated margin, and it's otherwise too close to tell if one is within that margin. Signs are counted likewise. A percentage is null where the mean size is within the margin. Agreement between methods doesn't show that they're right.", "quantities": [{"quantity": "the reaction's energy, in eV", "methods_and_checks": ["Plane-wave PAW DFT. rev-vdW-DF2 made the structures and vibrations, from starts that learned potentials proposed, and r²SCAN+rVV10, optB88-vdW and RPBE are single points on those structures. optB88-vdW is close kin to rev-vdW-DF2, so their agreement shows little, and RPBE has no dispersion, so it binds large fragments too weakly. A star marks what is adsorbed. Each fragment is alone in its cell on a clean face, where a film that grows is crowded and rough. Energies are electronic, with no zero-point energy unless they say so. Against 9 binding energies of H, O and small molecules on Ru, Rh and Ir, derived from measurements, the mean absolute error was 0.33 eV (29% of the mean size) in rev-vdW-DF2, 0.49 (43%) in r²SCAN+rVV10, 0.33 (29%) in optB88-vdW and 0.29 (25%) in RPBE. In rev-vdW-DF2, all of them were too strong. RPBE's error is mostly that of NH₃ and two alkanes, which it binds too weakly or not at all. In rev-vdW-DF2, 7 differences between them of over 0.2 eV (0.61 on average) were 25% off, and 100% had the right sign. So rev-vdW-DF2 missed our pass mark (0.2 eV and 25%, with differences under 50% off and 85% right in sign). Trends between faces are barely tested. No measured case had a halogen, a precursor or a large ligand, or was on Mo or a compound."], "members": [{"member": "Co(0001)", "rev-vdW-DF2": -0.45, "r²SCAN+rVV10": -0.42, "optB88-vdW": -0.34, "RPBE": -0.15}, {"member": "Cu(111)", "rev-vdW-DF2": -0.09, "r²SCAN+rVV10": -0.12, "optB88-vdW": -0.05, "RPBE": -0.08}, {"member": "Ir(111)", "rev-vdW-DF2": -0.29, "r²SCAN+rVV10": -0.36, "optB88-vdW": -0.22, "RPBE": -0.02}, {"member": "Mo(110)", "rev-vdW-DF2": -0.54, "r²SCAN+rVV10": -0.56, "optB88-vdW": -0.45, "RPBE": -0.43}, {"member": "Ni(111)", "rev-vdW-DF2": -0.41, "r²SCAN+rVV10": -0.35, "optB88-vdW": -0.25, "RPBE": -0.11}, {"member": "Pt(111)", "rev-vdW-DF2": -0.37, "r²SCAN+rVV10": -0.45, "optB88-vdW": -0.28, "RPBE": -0.17}, {"member": "Rh(111)", "rev-vdW-DF2": -0.36, "r²SCAN+rVV10": -0.43, "optB88-vdW": -0.26, "RPBE": -0.05}, {"member": "Ru(0001)", "rev-vdW-DF2": -0.43, "r²SCAN+rVV10": -0.51, "optB88-vdW": -0.31, "RPBE": -0.18}, {"member": "W(110)", "rev-vdW-DF2": -0.68, "r²SCAN+rVV10": -0.84, "optB88-vdW": -0.56, "RPBE": -0.49}], "agreement": {"margin": 0.05, "all methods but RPBE": {"on_each_member's_sign": {"agree": 8, "disagree": 0, "too_close_to_tell": 1}, "on_each_pair's_order": {"agree": 23, "disagree": 0, "too_close_to_tell": 13}}, "all methods": {"on_each_member's_sign": {"agree": 6, "disagree": 0, "too_close_to_tell": 3}, "on_each_pair's_order": {"agree": 20, "disagree": 2, "too_close_to_tell": 14}}, "r²SCAN+rVV10 against rev-vdW-DF2": {"on_each_member's_sign": {"agree": 9, "disagree": 0}, "on_each_pair's_order": {"agree": 26, "disagree": 0, "too_close_to_tell": 10}, "mean_difference": -0.0467, "mean_absolute_difference_as_percent_of_the_mean_size": 16.6, "mean_absolute_difference_in_changes_between_members_as_percent_of_their_mean_size": 40.9}, "optB88-vdW against rev-vdW-DF2": {"on_each_member's_sign": {"agree": 8, "disagree": 0, "too_close_to_tell": 1}, "on_each_pair's_order": {"agree": 26, "disagree": 0, "too_close_to_tell": 10}, "mean_difference": 0.1, "mean_absolute_difference_as_percent_of_the_mean_size": 24.9, "mean_absolute_difference_in_changes_between_members_as_percent_of_their_mean_size": 21.2}, "RPBE against rev-vdW-DF2": {"on_each_member's_sign": {"agree": 7, "disagree": 0, "too_close_to_tell": 2}, "on_each_pair's_order": {"agree": 24, "disagree": 1, "too_close_to_tell": 11}, "mean_difference": 0.216, "mean_absolute_difference_as_percent_of_the_mean_size": 53.6, "mean_absolute_difference_in_changes_between_members_as_percent_of_their_mean_size": 61.5}}}, {"quantity": "the barrier, as the rise from the reactants to the highest of them, the top and the products, in eV", "methods_and_checks": ["Plane-wave PAW DFT. rev-vdW-DF2 made the structures and vibrations, from starts that learned potentials proposed, and r²SCAN+rVV10, optB88-vdW and RPBE are single points on those structures. optB88-vdW is close kin to rev-vdW-DF2, so their agreement shows little, and RPBE has no dispersion, so it binds large fragments too weakly. A star marks what is adsorbed. Each fragment is alone in its cell on a clean face, where a film that grows is crowded and rough. Energies are electronic, with no zero-point energy unless they say so. Against 15 barriers of small molecules on Ru, Rh, Ir and NiAl, derived from measurements (three are those of functionals that match molecular beams, one of them RPBE), the mean absolute error was 0.41 eV (46% of the mean size) in rev-vdW-DF2, 0.50 (55%) in r²SCAN+rVV10, 0.35 (39%) in optB88-vdW and 0.16 (18%) in RPBE. On average rev-vdW-DF2 put the 7 from the gas 0.56 eV (77%) too low, the 5 splittings on the surface 0.29 eV (31%) too low and the 3 recombinations 0.28 eV (22%) too high. In rev-vdW-DF2, 29 differences between them of over 0.2 eV (0.87 on average) were 58% off, and 86% had the right sign. So rev-vdW-DF2 missed our pass mark (0.2 eV and 25%, with differences under 50% off and 85% right in sign). RPBE met it. Trends between faces are barely tested. No measured case had a halogen, a precursor or a large ligand, or was on Mo or a silicide."], "members": [{"member": "Co(0001)", "rev-vdW-DF2": 0.2, "r²SCAN+rVV10": 0.22, "optB88-vdW": 0.33, "RPBE": 0.44}, {"member": "Cu(111)", "rev-vdW-DF2": 0.79, "r²SCAN+rVV10": 0.75, "optB88-vdW": 0.91, "RPBE": 0.95}, {"member": "Ir(111)", "rev-vdW-DF2": 0.45, "r²SCAN+rVV10": 0.51, "optB88-vdW": 0.49, "RPBE": 0.44}, {"member": "Mo(110)", "rev-vdW-DF2": 0.25, "r²SCAN+rVV10": 0.27, "optB88-vdW": 0.37, "RPBE": 0.34}, {"member": "Ni(111)", "rev-vdW-DF2": 0.32, "r²SCAN+rVV10": 0.29, "optB88-vdW": 0.5, "RPBE": 0.64}, {"member": "Pt(111)", "rev-vdW-DF2": 0.32, "r²SCAN+rVV10": 0.37, "optB88-vdW": 0.37, "RPBE": 0.35}, {"member": "Rh(111)", "rev-vdW-DF2": 0.55, "r²SCAN+rVV10": 0.53, "optB88-vdW": 0.72, "RPBE": 0.75}, {"member": "Ru(0001)", "rev-vdW-DF2": 0.4, "r²SCAN+rVV10": 0.38, "optB88-vdW": 0.53, "RPBE": 0.59}, {"member": "W(110)", "rev-vdW-DF2": 0.25, "r²SCAN+rVV10": 0.16, "optB88-vdW": 0.4, "RPBE": 0.43}], "agreement": {"margin": 0.05, "all methods but RPBE": {"on_each_member's_sign": {"agree": 9, "disagree": 0}, "on_each_pair's_order": {"agree": 23, "disagree": 2, "too_close_to_tell": 11}}, "all methods": {"on_each_member's_sign": {"agree": 9, "disagree": 0}, "on_each_pair's_order": {"agree": 21, "disagree": 7, "too_close_to_tell": 8}}, "r²SCAN+rVV10 against rev-vdW-DF2": {"on_each_member's_sign": {"agree": 9, "disagree": 0}, "on_each_pair's_order": {"agree": 28, "disagree": 0, "too_close_to_tell": 8}, "mean_difference": -0.00556, "mean_absolute_difference_as_percent_of_the_mean_size": 9.9, "mean_absolute_difference_in_changes_between_members_as_percent_of_their_mean_size": 27.0}, "optB88-vdW against rev-vdW-DF2": {"on_each_member's_sign": {"agree": 9, "disagree": 0}, "on_each_pair's_order": {"agree": 26, "disagree": 0, "too_close_to_tell": 10}, "mean_difference": 0.121, "mean_absolute_difference_as_percent_of_the_mean_size": 30.9, "mean_absolute_difference_in_changes_between_members_as_percent_of_their_mean_size": 26.5}, "RPBE against rev-vdW-DF2": {"on_each_member's_sign": {"agree": 9, "disagree": 0}, "on_each_pair's_order": {"agree": 24, "disagree": 3, "too_close_to_tell": 9}, "mean_difference": 0.156, "mean_absolute_difference_as_percent_of_the_mean_size": 40.2, "mean_absolute_difference_in_changes_between_members_as_percent_of_their_mean_size": 58.8}}}]}